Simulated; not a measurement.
{"subject": "Diffusion of one Re adatom on Cu(110)", "series": ["Adatoms on Cu(110), in which the adatom changes", "Re adatoms on metals' fcc (110) faces, in which the substrate's metal changes"], "substrate": "The cell has Cu₈₄ and one adatom, in 10.07 × 10.68 Å at 90°, and is 23.1 Å high. It was cut from the fcc crystal (a = 3.561 Å in r²SCAN+rVV10), with close-packed rows along x, and its lowest 36 atoms are held. The clean slab was relaxed in each semilocal method, also from one random shake, which found nothing lower by over 0.02 eV. No other reconstruction was tried, whatever the real face does.", "method": {"r²SCAN+rVV10": "Plane-wave PAW in the DFT code, with a cutoff of 450 eV (the middle of a smooth one), 3 × 3 k-points centred on Γ, Gaussian smearing of 0.15 eV extrapolated to zero, and a dipole correction. Spin is collinear, with a free moment. Each site and saddle is converged to 0.03 eV/Å on DFT's own forces, and each saddle's DFT curvature along its path is negative or nearly zero, unless a doubt says otherwise. Forces had an SCF tolerance of 1e-6 eV an atom, which is looser than the default. Each energy had the default, and the program's search for lower electronic states.", "PBEsol": "Converged in the same way at its own lattice constant (+0.1%), with a cutoff of 420 eV. Its points began at r²SCAN+rVV10's, and it had no search of its own for other sites or paths.", "RPBE": "Converged in the same way at its own lattice constant (+3.2%), with a cutoff of 420 eV. Its points began at r²SCAN+rVV10's, and it had no search of its own for other sites or paths.", "search": "The learned potential PET-MAD-S v1.6.0 and then PET-OMat-S v1.0.0, corrected to this case's 24 r²SCAN+rVV10 points, proposed the structures. From 7 unlike places it found 1 site and traced 2 paths between sites, and 2 exchanges with one surface atom, of which DFT followed the lowest if it came within about 0.6 eV of the hops. Every energy here is DFT's, but which sites a saddle joins, and the stability of each point in other directions, rest on that corrected potential.", "left_out": "The energies have no zero-point or thermal part, and no spin–orbit coupling. The cell is neutral, and the surface has no defects but those named."}, "known_errors": ["Against 87 measured barriers on flat faces, mostly of metals, r²SCAN+rVV10's median error is 26% (0.08 eV), more often too high than too low, which misses our mark of 20%. Between cases that share an adatom or a substrate and differ by over 0.1 eV, it has the right order in 169 of 186 pairs, with a mean error of 47% of the mean difference. The measurements have errors too, and those of different laboratories sometimes differ severalfold. On the 67 that all three have, the median errors are 25% in r²SCAN+rVV10, 26% in PBEsol and 19% in RPBE.", "Against 26 measured adsorption energies of metal atoms, nearly all on metals, r²SCAN+rVV10's median error is 26% (0.53 eV; always guessing the measured median gives 15%), and it binds too strongly in 21. That misses our mark of 10%.", "A harder search from other starts, begun on another potential, was made for 24 random cases of this sort. It changed none of 31 barriers by over 0.03 eV, and 2 more had a value in only one of the searches. Rearranged structures are only met by chance, and it met one over 0.1 eV below the usual search's lowest in 1 of those cases. In one its lowest site was 1.6 eV (20%) higher.", "In 15 random cases on flat metals, two more layers with a finer k-mesh and more vacuum changed barriers by a mean of 0.01 eV (2% of their mean size) and at most 0.03 eV, and adsorption energies by a mean of 0.04 eV (1% or less of their mean size) and at most 0.14 eV. In 1 case the larger cell gave no barrier. In one more the two cells' lowest sites were unlike structures, 2.8 eV apart.", "In 11 random cases on flat metals, a wider cell changed barriers by a mean of 0.01 eV (3% of their mean size) and at most 0.07 eV, and adsorption energies by a mean of 0.04 eV (1% of their mean size) and at most 0.11 eV. In one more the two cells' lowest sites were unlike structures, 1.1 eV apart."], "meanings": "An adsorption energy is from the clean slab and the free atom, and is negative where the atom binds. A barrier for hopping is the highest saddle on the lowest route that was found from the adatom's lowest site to a copy of it, less that site's energy. A structure counts as rearranged, and not as a site, if an atom of the slab has left its place, or if the adatom lies over 2 Å below where it would touch the slab from above (by covalent radii). In an exchange the adatom takes a surface atom's place, and that atom becomes the adatom. Its barrier also counts from the lowest site.", "doubts": ["Some of these results are doubtful; see the notes after them."], "energies_eV": {"barrier for hopping, in any other direction": {"r²SCAN+rVV10": 1.601, "PBEsol": 2.097, "RPBE": 1.497}, "barrier for exchange with a surface atom": {"r²SCAN+rVV10": 0.103, "PBEsol": 0.144, "RPBE": 0.076}, "adsorption energy": {"r²SCAN+rVV10": -4.025, "PBEsol": -4.6, "RPBE": -3.166}, "adsorption energy in the rearranged structure": {"r²SCAN+rVV10": -4.739}}, "not_found": ["The barrier for hopping in the easiest direction isn't given in r²SCAN+rVV10, PBEsol and RPBE, as r²SCAN+rVV10's lowest route shares its saddle with a downhill exchange, so the atom may be trapped on the way. That route's top lies 0.10, 0.14 and 0.08 eV above the site."], "agreement_between_methods": ["The adsorption energy spans 1.434 eV among these 3 methods, or 36% of their mean size.", "They agree on the sign of each energy that more than one of them gives."], "rates_per_second": {"about": "At 25, 100, 250 and 400 °C, for crossing one copy of that saddle from the site that its barrier counts from, by transition-state theory with no tunnelling or recrossing. Every method takes r²SCAN+rVV10's prefactors, which treat the adatom alone, on a held slab, as a quantum harmonic oscillator. The prefactors haven't been checked against measurements, and an error of 0.1 eV in a barrier changes a rate 49-fold at 25 °C and 5.6-fold at 400 °C.", "hopping, in any other direction": {"prefactor": "3.4e12, 3.4e12, 3.4e12, 3.4e12 (from vibrations of 1.9, 3.5 and 3.5 THz at the site, and 2.1 and 3.3 THz across the saddle)", "r²SCAN+rVV10": "3.0e-15, 8.2e-10, 1.3e-3, 3.5e0", "PBEsol": "1.2e-23, 1.6e-16, 2.1e-8, 6.8e-4", "RPBE": "1.7e-13, 2.1e-8, 1.3e-2, 2.1e1", "fastest_over_slowest": "1.4e10, 1.3e8, 6.0e5, 3.1e4"}, "exchange with a surface atom": {"prefactor": "3.4e12, 3.4e12, 3.4e12, 3.4e12 (assumed to be that for hopping in any other direction, so these rates may be tenfold off or more)", "note": "The barrier is under 3 kT from 25 °C in RPBE, and from 250 °C in r²SCAN+rVV10, and from 400 °C in PBEsol. The motion is then no longer by separate hops, and the rate is only a scale.", "r²SCAN+rVV10": "6.2e10, 1.4e11, 3.5e11, 5.8e11", "PBEsol": "1.3e10, 3.9e10, 1.4e11, 2.8e11", "RPBE": "1.8e11, 3.2e11, 6.3e11, 9.2e11", "fastest_over_slowest": "14, 8.3, 4.5, 3.2"}}, "routes_in_r²SCAN+rVV10": {"barrier for hopping, in any other direction": "The route runs across the close-packed rows. On the corrected potential the route has 1 move, of 3.6 Å, and advances by (0.0, 3.6) Å.", "barrier for exchange with a surface atom": "On the corrected potential the Cu atom that is pushed out ends 4.4 Å from where the adatom was, across the close-packed rows."}, "sites_and_saddles_in_r²SCAN+rVV10": {"lowest site": {"place": "a hollow of the trough", "nearest_neighbours_A": "1 Cu at 2.45, 2 Cu at 2.47, 2 Cu at 2.55", "height_over_the_clean_slab's_outermost_atom_A": 1.17, "most_displaced_atom_of_the_slab": "Cu, by 0.14 Å", "adatom's_Bader_charge_e": 0.02, "adatom's_Hirshfeld_moment_muB": 2.94, "cell's_moment_muB": 2.96, "change_in_the_work_function_eV": -0.05, "atoms_around_the_adatom_A": "Re 0.00 0.00 0.00; Cu -0.18 0.00 -2.44; Cu 1.11 -1.91 -1.12; Cu 1.11 1.91 -1.12; Cu -1.41 1.80 -1.11; Cu -1.41 -1.80 -1.11; Cu 2.31 0.00 -2.20; Cu -2.69 0.00 -2.27; Cu 1.09 1.80 -3.61; Cu 1.09 -1.80 -3.61; Cu 3.60 -1.82 -1.15; Cu 3.60 1.82 -1.15"}, "saddle of the hop in the easiest direction, whose barrier isn't given": {"energy_over_the_lowest_site_eV": 0.103, "nearest_neighbours_A": "1 Cu at 2.43, 2 Cu at 2.44, 1 Cu at 2.60, 1 Cu at 2.66, 1 Cu at 2.81", "height_over_the_clean_slab's_outermost_atom_A": 1.0, "most_displaced_atom_of_the_slab": "Cu, by 0.78 Å", "adatom's_Bader_charge_e": 0.01, "adatom's_Hirshfeld_moment_muB": 2.98, "cell's_moment_muB": 3.14, "change_in_the_work_function_eV": -0.01, "adatom's_rough_share_of_the_motion_along_the_path": 0.34, "atoms_around_the_adatom_A": "Re 0.00 0.00 0.00; Cu -0.59 2.27 -0.63; Cu 0.74 -0.20 -2.31; Cu -0.60 -2.17 -0.96; Cu 1.85 1.56 -0.95; Cu -1.73 -0.16 -2.01; Cu 1.88 -1.87 -0.93; Cu -2.99 1.64 -0.95; Cu -3.06 -1.99 -0.97; Cu -0.54 1.62 -3.39; Cu 3.24 -0.17 -2.13; Cu -0.54 -2.00 -3.44; Cu 0.75 3.42 -2.21"}, "saddle of the hop in another direction": {"energy_over_the_lowest_site_eV": 1.601, "place": "a short bridge, on a row", "nearest_neighbours_A": "2 Cu at 2.43", "height_over_the_clean_slab's_outermost_atom_A": 2.04, "most_displaced_atom_of_the_slab": "Cu, by 0.07 Å", "adatom's_Bader_charge_e": 0.16, "adatom's_Hirshfeld_moment_muB": 4.47, "cell's_moment_muB": 4.98, "change_in_the_work_function_eV": -0.26, "adatom's_rough_share_of_the_motion_along_the_path": 0.97, "atoms_around_the_adatom_A": "Re 0.00 0.00 0.00; Cu -1.32 -0.01 -2.04; Cu 1.33 -0.01 -2.04; Cu 0.00 1.77 -3.17; Cu 0.00 -1.78 -3.17; Cu -1.25 3.55 -2.03; Cu 1.26 3.55 -2.03; Cu -1.25 -3.56 -2.03; Cu -3.78 -0.01 -2.02; Cu 1.26 -3.56 -2.03; Cu 3.79 -0.01 -2.03"}, "end of the exchange": {"nearest_neighbours_A": "1 Cu at 2.51, 3 Cu at 2.53, 1 Cu at 2.54, 2 Cu at 2.56, 1 Cu at 2.58", "height_over_the_clean_slab's_outermost_atom_A": 0.11, "most_displaced_atom_of_the_slab": "Cu, by 2.55 Å, with its neighbours 1 Cu at 2.38, 1 Cu at 2.43, 1 Cu at 2.44, 1 Cu at 2.50, 1 Re at 2.51 Å", "place": "in the place of the atom that it pushed out", "adatom's_Bader_charge_e": 0.07, "adatom's_Hirshfeld_moment_muB": 2.26, "cell's_moment_muB": 2.79, "change_in_the_work_function_eV": 0.0, "atoms_around_the_adatom_A": "Re 0.00 0.00 0.00; Cu -1.40 -1.81 1.05; Cu -1.27 1.79 -1.25; Cu 1.27 1.79 -1.25; Cu 1.27 -1.81 -1.23; Cu 2.54 -0.01 -0.09; Cu 0.00 -0.01 -2.56; Cu -2.56 0.04 -0.05; Cu -1.27 -1.81 -1.33; Cu 0.00 3.54 -0.10; Cu -0.03 -3.58 -0.06; Cu 2.52 -0.02 -2.54; Cu -2.54 0.00 -2.54"}}, "clean_surface": {"work_function_eV": {"r²SCAN+rVV10": 4.44, "PBEsol": 4.48, "RPBE": 4.18}, "top_layer's_d_band_centre_from_the_Fermi_level_eV": {"r²SCAN+rVV10": {"Cu": -2.43}}}, "free_atom": {"moment_muB": {"r²SCAN+rVV10": 5.0, "PBEsol": 5.0, "RPBE": 5.0}}, "notes_on_the_results": {"doubts": ["The search met a structure in which the atom has gone beneath the surface, or displaced or reacted with its atoms, and which is 0.71 eV lower in r²SCAN+rVV10. So any barriers are those of a metastable adatom. In r²SCAN+rVV10 that structure is the exchange's end.", "The methods give the adatom unlike spins at its lowest site, with 2.9 μB in r²SCAN+rVV10, 1.9 μB in PBEsol and 2.6 μB in RPBE."]}, "run_times": ["r²SCAN+rVV10 relaxation of a bulk metal in the DFT code (1 atoms): 8 s on 8 vCPUs (AMD EPYC).", "r²SCAN+rVV10 relaxation of a clean slab (84 atoms): 425 s on 16 vCPUs (AMD EPYC).", "search for sites and paths on the learned potential PET-MAD-S v1.6.0 (85 atoms): 291 s on 8 vCPUs (AMD EPYC).", "r²SCAN+rVV10 single points that steer the search in the DFT code, 7 runs (85 atoms): 11 to 19 s each on one H100.", "search for sites and paths on the learned potential PET-OMat-S v1.0.0, corrected to the DFT points so far, 5 runs (85 atoms): 111 to 261 s each on 8 vCPUs (AMD EPYC, Intel Xeon).", "r²SCAN+rVV10 points that settle a minimum, and its search for lower states, in the DFT code, 2 runs (85 atoms): 49 to 56 s each on one H100.", "r²SCAN+rVV10 points that settle a saddle, and its search for lower states, in the DFT code, 3 runs (85 atoms): 43 to 50 s each on one H100.", "r²SCAN+rVV10 single point of a clean slab, with the search for lower states, in the DFT code (84 atoms): 434 s on 16 vCPUs (AMD EPYC).", "r²SCAN+rVV10 states of a free atom in the DFT code (1 atoms): 34 s on 8 vCPUs (AMD EPYC).", "r²SCAN+rVV10 single points for the adatom's vibrations in the DFT code, 2 runs (85 atoms): 39 to 55 s each on one H100.", "PBEsol relaxation of a bulk metal in the DFT code (1 atoms): 7 s on 8 vCPUs (AMD EPYC).", "PBEsol relaxation of a clean slab, 2 runs (84 atoms): 30 to 245 s each on 16 vCPUs (AMD EPYC).", "PBEsol single point of a clean slab, with the search for lower states, in the DFT code (84 atoms): 241 s on 16 vCPUs (AMD EPYC).", "PBEsol states of a free atom in the DFT code (1 atoms): 11 s on 8 vCPUs (AMD EPYC).", "PBEsol points that settle a minimum, and its search for lower states, in the DFT code (85 atoms): 34 s on one H100.", "PBEsol points that settle a saddle, and its search for lower states, in the DFT code, 2 runs (85 atoms): 37 to 39 s each on one H100.", "RPBE relaxation of a bulk metal in the DFT code (1 atoms): 6 s on 8 vCPUs (AMD EPYC).", "RPBE relaxation of a clean slab, 2 runs (84 atoms): 29 to 254 s each on 16 vCPUs (AMD EPYC).", "RPBE single point of a clean slab, with the search for lower states, in the DFT code (84 atoms): 245 s on 16 vCPUs (AMD EPYC).", "RPBE states of a free atom in the DFT code (1 atoms): 10 s on 8 vCPUs (AMD EPYC).", "RPBE points that settle a minimum, and its search for lower states, in the DFT code (85 atoms): 33 s on one H100.", "RPBE points that settle a saddle, and its search for lower states, in the DFT code, 2 runs (85 atoms): 35 to 45 s each on one H100."]}